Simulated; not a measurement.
{"material": "amorphous SiO₂/largely crystalline HfO₂ with an oxide layer of 75% Ce and 25% Al", "family": "dipole layers between amorphous silica and largely crystalline hafnia", "design": {"dopant": "Al", "codopant": "Ce", "share": 75}, "added_cations_1e14_per_cm2": {"Al": 1.81, "Ce": 5.44}, "method": "Learned potentials made this structure. NEP89 quenched the two films, and PET-MAD relaxed them, and then, with every mass set to 25 u, melted the middle of the stack at 5000 K, held it at 3200 K for 4.5 ps, cooled it to 1400 K in 9 ps and then to 100 K, and relaxed it. r²SCAN at 500 eV (PAW, Γ point, dipole correction) then relaxed it for up to 12 steps, towards 0.12 eV/Å. Atoms tagged 0 stayed where the potentials put them, and those tagged 2 moved as one body. The undoped stacks' and crystalline oxides' values were calculated beforehand in the DFT code, with the same PAW files. A threshold shift is the vacuum step of a blank, which is the same stack with a layer of HfO₂, less this stack's.", "check_against_measurements": "This method missed its check: for six elements, differences between mean shifts were 0.32 V off, where 0.25 was allowed and predicting no change gives 0.44. That supports a large change's direction, and not its size. The other quantities are unchecked. Measured with Al alone, in other stacks: +40 mV for each 10¹⁴/cm² (Suarez-Segovia et al., IEEE Electron Device Letters), and +0.12 V for 0.56 nm of its oxide (Zheng et al., IEEE Transactions on Electron Devices, 2022). No measured shift was compared for Ce.", "limits": "There is no silicon channel, gate metal or fixed charge, and the layer was put at the interface by hand. The potentials have no explicit long-range electrostatics. PET-MAD's energies favour large dipoles more than r²SCAN's do, so it probably exaggerates differences between layers. The slab's free faces can set its gap. The melt's height is fixed by an assumed volume for each oxide, which the added thickness mostly repeats.", "note": "This is one small glass. Its step scatters from glass to glass by 0.6 to 1.2 V, depending on the layer, so only the mean of many is a prediction. A state's shares are as the DFT code divides it among the atoms, and another division would give other shares.", "zero_of_the_shifts": "The blank only adds HfO₂ to HfO₂, which should shift nothing, yet its vacuum step lies 0.26 ± 0.05 V from that of the stack with no layer, for an unknown cause. So the zero of these shifts is unsure by about that much, and those from the blank were mostly more negative than the measured ones.", "threshold_shift_of_all_cells_V": {"mean": -0.369, "standard_error": 0.062, "cells": 121, "mean_from_the_stack_with_no_layer": -0.102}, "r2SCAN": {"vacuum_step_hafnia_less_silica_eV": -1.375, "slab_gap_eV": 1.412, "highest_filled_state_shares": {"O": 0.95, "Si": 0.0, "Hf": 0.04, "Al": 0.0, "Ce": 0.01}, "lowest_empty_state_shares": {"O": 0.04, "Si": 0.0, "Hf": 0.0, "Al": 0.0, "Ce": 0.96}, "threshold_shift_V": -0.628, "largest_force_left_eV_per_angstrom": 0.116, "dopants": {"Al": {"effective_coordination_number": 3.94, "oxygen_bond_angstrom": 1.755, "share_of_its_oxygens_on_Si": 0.75, "share_of_its_oxygens_on_Hf": 0.12}, "Ce": {"effective_coordination_number": 5.24, "oxygen_bond_angstrom": 2.239, "share_of_its_oxygens_on_Si": 0.34, "share_of_its_oxygens_on_Hf": 0.66}}, "Si_O_Si_bridges": 41, "oxygens_on_one_Si": 14, "O_O_bonds": 0}, "structure_from_the_learned_potentials": {"cell_angstrom": [10.5, 10.5, 30.0], "elements": "O O Si O Si Si Si O O O O Si O O O O O O O Si O Si O Si O Si Si O O Si O Si O O O O O Si O O Si O Si Si O O Si O O O O Si Si O O O Si O Si O O O O O O O O Si O Si Si O Hf O O Hf O Hf O O Hf O Hf O O O O O Hf Hf O O Hf O O O O Hf O O Hf O O O O O O O Hf Hf O O O O Hf O Hf O Hf Hf O O Hf Hf Hf O O Hf O O Hf O Hf O O O O Hf O Hf O O O O O O O Al O O Ce Ce O Ce O O O Al O O Ce Ce O O O O Ce", "tags": "01110001101101101001010101101101101111000100010111111011000110001001110122111111122221211221121121211211112212212122222112221121222221112211212111111111111111111111111", "positions_angstrom": [[1.367, 3.552, 9.302], [0.584, 4.652, 11.602], [6.719, 5.112, 9.896], [6.683, 3.73, 14.21], [2.68, 0.043, 7.507], [1.785, 3.06, 7.806], [7.221, 2.867, 6.191], [5.142, 7.049, 12.828], [9.114, 8.801, 11.236], [1.906, 1.447, 7.739], [6.557, 8.911, 11.529], [5.512, 7.678, 11.387], [5.672, 4.278, 8.894], [1.564, 0.141, 14.52], [2.751, 4.031, 15.408], [3.459, 10.0, 8.853], [4.899, 1.347, 20.317], [0.466, 3.497, 6.881], [2.461, 7.602, 8.833], [2.262, 8.792, 17.268], [6.526, 1.433, 5.79], [2.206, 9.695, 13.408], [8.234, 2.994, 7.543], [7.814, 9.703, 10.813], [9.153, 5.465, 6.813], [4.083, 5.933, 13.317], [9.29, 1.623, 12.096], [6.089, 9.77, 7.024], [8.208, 0.704, 11.264], [6.667, 10.019, 15.128], [8.081, 5.749, 9.132], [0.23, 8.723, 11.098], [1.722, 7.342, 16.845], [5.876, 3.805, 6.404], [3.947, 2.106, 13.941], [0.709, 7.172, 11.099], [2.533, 5.986, 12.799], [1.134, 3.288, 10.905], [10.291, 7.312, 8.126], [7.688, 7.738, 7.601], [4.943, 3.433, 7.715], [0.058, 2.093, 11.14], [8.811, 6.591, 7.934], [9.366, 3.856, 6.661], [3.839, 0.305, 6.359], [4.021, 8.229, 10.944], [5.399, 0.698, 6.756], [2.553, 2.994, 11.665], [8.146, 5.537, 13.053], [6.015, 6.437, 10.51], [3.67, 10.232, 12.878], [0.994, 6.077, 12.231], [7.493, 4.101, 12.781], [5.242, 8.067, 8.814], [6.944, 4.177, 11.207], [4.504, 4.467, 12.794], [3.756, 8.474, 9.385], [8.5, 3.417, 5.271], [6.584, 8.789, 8.191], [8.25, 9.872, 15.286], [0.214, 6.531, 13.576], [1.533, 9.385, 7.211], [3.312, 3.668, 7.504], [7.314, 9.8, 9.24], [10.108, 4.798, 15.3], [0.505, 9.265, 9.603], [5.182, 1.82, 7.946], [4.76, 0.891, 13.14], [8.604, 2.949, 12.65], [3.921, 2.984, 12.525], [1.046, 8.33, 8.389], [1.148, 9.48, 12.184], [8.258, 9.536, 23.194], [4.76, 0.472, 24.721], [5.254, 5.078, 17.122], [1.034, 10.446, 19.274], [1.113, 1.383, 20.8], [9.819, 3.644, 16.896], [8.057, 4.773, 17.226], [4.861, 6.671, 20.726], [8.249, 0.009, 19.443], [10.005, 5.404, 22.913], [1.253, 4.285, 23.198], [3.008, 0.148, 22.91], [3.006, 5.396, 22.903], [6.874, 1.424, 18.724], [10.008, 0.153, 22.902], [6.579, 6.573, 18.827], [8.23, 5.257, 19.38], [6.508, 6.872, 24.295], [1.256, 0.47, 24.723], [1.176, 4.011, 20.951], [2.588, 2.927, 17.083], [1.253, 2.912, 24.672], [8.559, 2.239, 16.174], [8.311, 6.919, 15.481], [4.752, 2.914, 24.676], [6.515, 2.575, 20.568], [3.005, 2.87, 22.716], [1.081, 9.894, 17.175], [6.445, 7.978, 20.542], [8.255, 5.724, 24.729], [4.778, 3.951, 21.018], [2.68, 8.999, 18.874], [2.624, 1.241, 18.583], [1.267, 9.279, 21.014], [10.006, 8.127, 22.716], [6.506, 8.125, 22.712], [4.824, 5.227, 19.245], [10.007, 6.874, 24.3], [4.757, 5.722, 24.718], [6.526, 3.989, 19.192], [10.008, 2.877, 22.715], [8.231, 1.438, 20.915], [3.008, 6.869, 24.291], [3.007, 8.121, 22.707], [10.008, 1.62, 24.296], [6.508, 0.153, 22.904], [6.508, 1.618, 24.3], [3.076, 7.854, 20.59], [8.171, 9.284, 21.086], [8.258, 0.47, 24.722], [1.257, 9.535, 23.194], [3.007, 1.619, 24.3], [9.945, 2.568, 20.591], [4.711, 9.162, 21.029], [8.256, 8.166, 24.668], [1.3, 5.323, 19.373], [4.756, 8.164, 24.665], [8.259, 2.912, 24.67], [4.756, 4.281, 23.197], [6.508, 5.4, 22.906], [8.257, 4.287, 23.2], [9.826, 3.816, 18.988], [9.892, 1.175, 18.957], [4.548, 2.292, 17.093], [1.259, 8.164, 24.666], [4.758, 9.535, 23.194], [1.286, 6.771, 20.859], [9.989, 7.791, 20.615], [1.259, 5.723, 24.724], [3.706, 9.069, 16.56], [6.502, 2.874, 22.719], [1.224, 4.604, 17.396], [9.855, 9.163, 19.158], [8.304, 4.013, 21.058], [0.761, 2.191, 16.509], [4.134, 8.207, 15.055], [2.656, 8.318, 14.129], [8.182, 6.765, 20.796], [6.486, 2.936, 16.294], [6.645, 6.49, 16.47], [3.113, 3.88, 18.885], [3.027, 2.404, 20.547], [4.965, 1.89, 11.833], [4.117, 6.371, 14.914], [6.121, 0.325, 13.784], [9.208, 5.972, 14.316], [6.112, 0.453, 16.34], [10.025, 6.333, 19.099], [1.721, 5.762, 15.448], [10.159, 0.488, 15.431], [3.048, 6.355, 19.102], [5.86, 8.579, 15.159], [6.598, 9.303, 18.937], [9.788, 0.842, 13.401], [4.984, 0.297, 18.243]]}, "structure_after_r2SCAN": {"cell_angstrom": [10.5, 10.5, 30.0], "elements": "O O Si O Si Si Si O O O O Si O O O O O O O Si O Si O Si O Si Si O O Si O Si O O O O O Si O O Si O Si Si O O Si O O O O Si Si O O O Si O Si O O O O O O O O Si O Si Si O Hf O O Hf O Hf O O Hf O Hf O O O O O Hf Hf O O Hf O O O O Hf O O Hf O O O O O O O Hf Hf O O O O Hf O Hf O Hf Hf O O Hf Hf Hf O O Hf O O Hf O Hf O O O O Hf O Hf O O O O O O O Al O O Ce Ce O Ce O O O Al O O Ce Ce O O O O Ce", "tags": "01110001101101101001010101101101101111000100010111111011000110001001110122111111122221211221121121211211112212212122222112221121222221112211212111111111111111111111111", "positions_angstrom": [[1.367, 3.552, 9.302], [0.438, 4.654, 11.537], [6.716, 5.103, 9.88], [6.499, 3.75, 14.122], [2.68, 0.043, 7.507], [1.785, 3.06, 7.806], [7.221, 2.867, 6.191], [5.027, 6.987, 12.808], [9.047, 8.874, 11.231], [1.906, 1.447, 7.739], [6.503, 8.885, 11.533], [5.473, 7.641, 11.392], [5.672, 4.278, 8.894], [1.475, 0.173, 14.504], [2.441, 3.752, 15.296], [3.459, 10.0, 8.853], [4.459, 1.092, 20.156], [0.466, 3.497, 6.881], [2.461, 7.602, 8.833], [1.89, 8.598, 17.14], [6.526, 1.433, 5.79], [2.095, 9.754, 13.354], [8.234, 2.994, 7.543], [7.727, 9.73, 10.82], [9.153, 5.465, 6.813], [3.906, 5.914, 13.237], [9.154, 1.644, 12.043], [6.089, 9.77, 7.024], [8.03, 0.763, 11.234], [6.442, 9.874, 15.003], [8.081, 5.749, 9.132], [0.148, 8.762, 11.081], [1.399, 7.164, 16.633], [5.876, 3.805, 6.404], [3.991, 2.096, 13.91], [0.578, 7.2, 11.101], [2.356, 5.959, 12.746], [1.02, 3.282, 10.882], [10.291, 7.312, 8.126], [7.688, 7.738, 7.601], [4.943, 3.433, 7.715], [-0.1, 2.122, 11.07], [8.811, 6.591, 7.934], [9.366, 3.856, 6.661], [3.839, 0.305, 6.359], [3.996, 8.212, 10.939], [5.399, 0.698, 6.756], [2.377, 2.943, 11.736], [7.962, 5.563, 12.953], [6.005, 6.413, 10.518], [3.528, 10.284, 12.763], [0.818, 6.072, 12.195], [7.376, 4.089, 12.733], [5.242, 8.067, 8.814], [6.898, 4.104, 11.148], [4.348, 4.461, 12.702], [3.756, 8.474, 9.385], [8.5, 3.417, 5.271], [6.584, 8.789, 8.191], [8.016, 9.689, 15.153], [0.019, 6.467, 13.554], [1.533, 9.385, 7.211], [3.312, 3.668, 7.504], [7.314, 9.8, 9.24], [9.778, 4.67, 15.175], [0.505, 9.265, 9.603], [5.182, 1.82, 7.946], [4.679, 0.867, 13.014], [8.52, 2.951, 12.71], [3.809, 2.96, 12.484], [1.046, 8.33, 8.389], [1.032, 9.551, 12.15], [7.765, 9.254, 23.035], [4.267, 0.19, 24.562], [4.831, 4.806, 16.953], [0.558, 10.198, 19.136], [0.638, 1.116, 20.648], [9.417, 3.49, 16.738], [7.627, 4.528, 17.069], [4.405, 6.402, 20.549], [7.789, -0.225, 19.3], [9.512, 5.122, 22.753], [0.76, 4.003, 23.039], [2.515, -0.134, 22.75], [2.513, 5.114, 22.744], [6.452, 1.225, 18.573], [9.515, -0.128, 22.742], [6.129, 6.356, 18.637], [7.767, 5.017, 19.23], [6.014, 6.59, 24.135], [0.762, 0.188, 24.563], [0.703, 3.733, 20.798], [2.194, 2.662, 16.984], [0.76, 2.63, 24.513], [8.183, 2.062, 16.0], [8.001, 6.784, 15.463], [4.259, 2.632, 24.517], [6.06, 2.341, 20.416], [2.512, 2.588, 22.557], [0.69, 9.676, 17.013], [5.972, 7.724, 20.375], [7.761, 5.442, 24.569], [4.308, 3.686, 20.856], [2.206, 8.751, 18.756], [2.172, 0.995, 18.444], [0.764, 9.009, 20.853], [9.513, 7.845, 22.556], [6.013, 7.843, 22.552], [4.36, 4.967, 19.072], [9.514, 6.592, 24.141], [4.264, 5.441, 24.558], [6.07, 3.767, 19.039], [9.515, 2.596, 22.555], [7.767, 1.178, 20.778], [2.514, 6.587, 24.132], [2.514, 7.84, 22.548], [9.515, 1.338, 24.137], [6.015, -0.129, 22.745], [6.014, 1.336, 24.14], [2.608, 7.575, 20.443], [7.7, 9.014, 20.916], [7.765, 0.189, 24.563], [0.764, 9.254, 23.034], [2.514, 1.337, 24.141], [9.479, 2.316, 20.433], [4.226, 8.888, 20.864], [7.763, 7.884, 24.508], [0.811, 5.072, 19.244], [4.263, 7.882, 24.506], [7.766, 2.63, 24.51], [4.263, 3.999, 23.038], [6.014, 5.118, 22.747], [7.764, 4.006, 23.04], [9.408, 3.602, 18.831], [9.424, 0.942, 18.798], [4.142, 2.001, 16.98], [0.766, 7.882, 24.507], [4.265, 9.253, 23.034], [0.802, 6.502, 20.715], [9.512, 7.549, 20.453], [0.766, 5.441, 24.564], [3.381, 8.906, 16.527], [6.009, 2.592, 22.559], [0.846, 4.395, 17.242], [9.384, 8.925, 18.985], [7.835, 3.746, 20.884], [0.348, 2.006, 16.431], [3.869, 8.114, 15.016], [2.516, 8.332, 13.983], [7.701, 6.502, 20.638], [6.103, 2.68, 16.091], [6.27, 6.235, 16.305], [2.692, 3.617, 18.745], [2.565, 2.139, 20.414], [4.825, 1.888, 11.72], [3.875, 6.283, 14.85], [6.014, 0.233, 13.643], [8.969, 5.953, 14.268], [5.84, 0.322, 16.178], [9.557, 6.109, 18.935], [1.46, 5.506, 15.341], [9.926, 0.323, 15.294], [2.568, 6.098, 18.95], [5.585, 8.473, 15.073], [6.126, 9.09, 18.784], [9.657, 0.751, 13.272], [4.572, 0.092, 18.102]]}, "run_times": ["melt and quench of 2 cells with the learned potential PET-MAD, 64 runs (167 atoms): 2,063 to 5,557 s each on 4 vCPUs (AMD EPYC, Intel Xeon).", "r²SCAN relaxation, 128 runs (167 atoms): 404 to 10,695 s each on 16 vCPUs (AMD EPYC, Intel Xeon).", "HSE06 single point, 3 runs (167 atoms): 471 to 1,102 s each on 16 vCPUs (AMD EPYC, Intel Xeon)."]}